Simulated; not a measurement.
{"material": "GaN with B on 25% of the cation sites, stress-free", "wanted": "its permittivity, stiffness and piezoelectric constants", "series": ["GaN with 12 X on cation sites, in a cell of 48 formula units, stress-free: the element X changes", "GaN with n B on cation sites, in a cell of 48 formula units, stress-free: the number n changes"], "method": "Plane-wave PAW DFT in our DFT code, at 0 K, in a neutral periodic cell of 48 formula units, Ga36B12N48, with a smooth cutoff centred at 570 eV (510 in HSE06). Structures were searched with the learned potential PET-MAD, and relaxed on the forces of r²SCAN+rVV10. The cations are in one fixed quasi-random arrangement. The cell's a and c are relaxed, and it keeps its hexagonal shape. Values in r²SCAN, PBEsol, LDA and HSE06 are each relaxed again in that functional, on its own lattice. Gaps are between the last filled and the first empty level on four k-points that include Γ, after a search for lower electronic states. Optical permittivities and Born charges are by perturbation theory, on k-points that our DFT code refines. The ions' harmonic response, the stiffness and the Berry phases are by finite differences on a shifted 2×2×2 k-mesh, and in HSE06 on those four points.", "definitions": "Permittivities are relative and at fixed strain, stiffnesses are at fixed field, and piezoelectric constants are the proper ones. All are those of one domain, with no part from moving walls, hopping defects or a change of phase. Axis 3 is c, from a cation to the anion that it bonds along c, and the tensors are averaged about it. d33f = e33/C33 and e31f = e31 − e33·C13/C33 are a clamped film's, kt² = e33²/(e33² + ε₀·ε33·C33), and the sound speed is the longitudinal one at open circuit. The effective polar frequency is that at which one vibration with all the Born charges' strength would give the ions' part of the permittivity. The shifts are means along axis 3, for a field or a strain along it, and linearity is tested only there. Coordinations are Hoppe's effective ones.", "known_errors": ["Mean errors of r²SCAN+rVV10 against measurements at room temperature, with marks that were set beforehand: undoped wurtzites' stiffness, 5% on 15 values (mark 10%); undoped wurtzites' piezoelectric constants, 17% on 6 values (mark 20%); undoped wurtzites' static permittivity, 8% on 5 values (mark 15%); d33 in wurtzite alloys other than AlScN, 57% on 4 values (mark 30%), which misses; their gain in d33, 37% on 6 changes with doping (mark 50%); wurtzites' optical permittivity, 12% on 11 values (mark 10%) and 37% on 5 changes with doping (mark 50%), which misses.", "For GaN alone, the sizes were off by these amounts: static permittivity +0 to +1% (2 values); stiffness −2 to +5% (5 values); optical permittivity +1% (1 value).", "Most alloys' measured values are films' or resonators', and laboratories differ by up to about half, so that error may not all be the method's. Strained films, GaN's piezoelectric constants and hosts other than AlN, GaN and ZnO weren't checked against measurements.", "Against denser k-meshes, in three alloys, the semilocal permittivities, stiffnesses and e33 moved by 0.2% at most, and the shears' e by under 2%.", "In 8 polar cells VASP, along our DFT code's patterns of shifts, differed on average by 12.6% in the ions' part of ε33, 1.2% in e33 and 0.3% in C33.", "In 12 nitride alloys, the standard deviation between two or three quasi-random arrangements was 0 to 8% in e33, 1 to 12% in d33f and 0 to 5% in ε33."], "phases": {"wurtzite": {"static_permittivity_33": {"r²SCAN+rVV10": 12.12, "r²SCAN": 12.25, "PBEsol": 12.6, "LDA": 12.17, "HSE06": 11.63}, "static_permittivity_11": {"r²SCAN+rVV10": 9.98, "r²SCAN": 10.06, "PBEsol": 10.3, "LDA": 9.89, "HSE06": 9.62}, "optical_permittivity_33": {"r²SCAN+rVV10": 5.54, "r²SCAN": 5.53, "PBEsol": 5.98, "LDA": 5.82, "HSE06": 5.26}, "optical_permittivity_11": {"r²SCAN+rVV10": 5.3, "r²SCAN": 5.29, "PBEsol": 5.71, "LDA": 5.55, "HSE06": 5.06}, "e33_C_per_m2": {"r²SCAN+rVV10": -0.01, "r²SCAN": -0.1, "PBEsol": 0.07, "LDA": 0.07, "HSE06": 0.14}, "e31_C_per_m2": {"r²SCAN+rVV10": -0.38, "r²SCAN": -0.34, "PBEsol": -0.43, "LDA": -0.46, "HSE06": -0.4}, "e15_C_per_m2": {"r²SCAN+rVV10": -0.18, "r²SCAN": -0.15, "PBEsol": -0.21, "LDA": -0.24, "HSE06": -0.18}, "d33_pm_per_V": {"r²SCAN+rVV10": 0.4, "r²SCAN": 0.1, "PBEsol": 0.6, "LDA": 0.6, "HSE06": 0.8}, "d31_pm_per_V": {"r²SCAN+rVV10": -0.7, "r²SCAN": -0.6, "PBEsol": -0.9, "LDA": -0.9, "HSE06": -0.8}, "d15_pm_per_V": {"r²SCAN+rVV10": -1.5, "r²SCAN": -1.3, "PBEsol": -1.9, "LDA": -2.0, "HSE06": -1.5}, "d33f_pm_per_V": {"r²SCAN+rVV10": -0.02, "r²SCAN": -0.26, "PBEsol": 0.18, "LDA": 0.16, "HSE06": 0.34}, "e31f_C_per_m2": {"r²SCAN+rVV10": -0.37, "r²SCAN": -0.31, "PBEsol": -0.45, "LDA": -0.48, "HSE06": -0.44}, "thickness_coupling_kt2_percent": {"r²SCAN+rVV10": 0.0, "r²SCAN": 0.0, "PBEsol": 0.0, "LDA": 0.0, "HSE06": 0.0}, "C33_GPa": {"r²SCAN+rVV10": 419, "r²SCAN": 409, "PBEsol": 406, "LDA": 432, "HSE06": 425}, "C11_GPa": {"r²SCAN+rVV10": 430, "r²SCAN": 425, "PBEsol": 410, "LDA": 436, "HSE06": 433}, "C12_GPa": {"r²SCAN+rVV10": 149, "r²SCAN": 145, "PBEsol": 142, "LDA": 152, "HSE06": 147}, "C13_GPa": {"r²SCAN+rVV10": 109, "r²SCAN": 106, "PBEsol": 103, "LDA": 109, "HSE06": 109}, "C44_GPa": {"r²SCAN+rVV10": 116, "r²SCAN": 116, "PBEsol": 110, "LDA": 117, "HSE06": 119}, "sound_speed_along_c_km_per_s": {"r²SCAN+rVV10": 8.46, "r²SCAN": 8.39, "PBEsol": 8.34, "LDA": 8.49, "HSE06": 8.54}, "gap_eV": {"r²SCAN+rVV10": 2.94, "r²SCAN": 2.9, "PBEsol": 2.49, "LDA": 2.76, "HSE06": 3.79}, "lattice_constants_A": {"r²SCAN+rVV10": [3.019, 4.964], "r²SCAN": [3.025, 4.975], "PBEsol": [3.022, 4.969], "LDA": [2.995, 4.926], "HSE06": [3.022, 4.963]}, "what_explains_them_in_r²SCAN+rVV10": {"c_over_a": 1.644, "mean_u": 0.38, "least_and_most_buckling_of_a_column_A": [0.15, 0.82], "volume_per_cation_site_A3": 19.59, "density_g_per_cm3": 5.848, "by_element": {"Ga": {"coordination": 4.0, "bond_A": 1.927, "bader_charge_e": 1.66, "born_charge_11_33_e": [2.61, 2.78], "shift_against_N_pm_per_MV_per_cm": 0.27, "shift_against_N_pm_per_percent_of_strain": 0.7}, "B": {"coordination": 3.8, "bond_A": 1.625, "bader_charge_e": 2.21, "born_charge_11_33_e": [2.35, 2.32], "shift_against_N_pm_per_MV_per_cm": 0.25, "shift_against_N_pm_per_percent_of_strain": -0.68}, "N": {"coordination": 3.2, "bond_A": 1.783, "bader_charge_e": -1.8, "born_charge_11_33_e": [-2.54, -2.66]}}, "largest_shear_stress_that_the_held_shape_leaves_GPa": 1.7, "effective_polar_frequency_11_33_per_cm": [600, 525], "ions'_part_of_the_permittivity_33": {"linear": 6.58, "between fields of ±1 MV/cm": 6.58}, "with_the_ions_clamped": {"e33_C_per_m2": -0.88, "C33_GPa": 523}, "ions'_part_of_e33_C_per_m2": {"linear": 0.87, "between strains of ±0.5%": 0.86}}}}, "changes": {"from": "GaN, stress-free", "the wurtzite phase's static permittivity along c": {"r²SCAN+rVV10": 1.58, "r²SCAN": 1.62, "PBEsol": 1.41, "LDA": 1.47, "HSE06": 1.35, "methods_agree_on_the_sign": "yes"}, "the wurtzite phase's e33, in C/m²": {"r²SCAN+rVV10": -0.8, "r²SCAN": -0.83, "PBEsol": -0.68, "LDA": -0.74, "HSE06": -0.63, "methods_agree_on_the_sign": "yes"}, "the wurtzite phase's d33 with its plane clamped, in pm/V": {"r²SCAN+rVV10": -1.98, "r²SCAN": -2.08, "PBEsol": -1.78, "LDA": -1.82, "HSE06": -1.58, "methods_agree_on_the_sign": "yes"}, "the wurtzite phase's thickness coupling kt², in %": {"r²SCAN+rVV10": -1.6, "r²SCAN": -1.4, "PBEsol": -1.5, "LDA": -1.7, "HSE06": -1.6, "methods_agree_on_the_sign": "yes"}, "the wurtzite phase's C33, in GPa": {"r²SCAN+rVV10": 15, "r²SCAN": 10, "PBEsol": 24, "LDA": 23, "HSE06": 24, "methods_agree_on_the_sign": "yes"}}, "r²SCAN+rVV10_structure_of_the_wurtzite_phase": {"cell_A": [[9.057, 0.0, 0.0], [0.0, 10.458, 0.0], [0.0, 0.0, 9.929]], "fractional_positions": {"Ga": "0.0046 0.9912 0.0026; 0.1805 0.2428 0.9961; 0.9966 0.1731 0.2528; 0.1673 0.4229 0.2453; 0.0089 0.9971 0.5033; 0.1803 0.2476 0.5075; 0.0065 0.1622 0.7531; 0.1830 0.4196 0.7503; 0.0011 0.5067 0.0080; 0.0014 0.6696 0.2448; 0.1805 0.9112 0.2460; 0.0042 0.5047 0.4952; 0.1848 0.7456 0.5013; 0.0124 0.6688 0.7584; 0.1876 0.9129 0.7553; 0.3391 0.1614 0.2439; 0.5003 0.4228 0.2395; 0.4847 0.2536 0.5116; 0.3389 0.5042 0.9854; 0.4931 0.7549 0.0078; 0.4967 0.9097 0.2470; 0.4871 0.7443 0.4962; 0.4905 0.9205 0.7569; 0.8279 0.2507 0.0071; 0.6590 0.1768 0.2400; 0.6539 0.0058 0.5016; 0.8294 0.2545 0.4976; 0.6510 0.1715 0.7623; 0.8276 0.4158 0.7503; 0.6612 0.4925 0.0087; 0.8241 0.7546 0.0077; 0.8219 0.9155 0.2486; 0.6521 0.4985 0.4959; 0.8283 0.7507 0.4993; 0.6510 0.6551 0.7513; 0.8242 0.9157 0.7593", "B": "0.1871 0.7535 0.9986; 0.3489 0.9995 0.0005; 0.4974 0.2389 0.9922; 0.3355 0.0042 0.4981; 0.3380 0.1694 0.7492; 0.4891 0.4163 0.7584; 0.3422 0.6579 0.2394; 0.3319 0.5001 0.4498; 0.3392 0.6623 0.7551; 0.6517 0.0080 0.0072; 0.8312 0.4262 0.2564; 0.6658 0.6587 0.2569", "N": "0.0008 0.9951 0.1952; 0.1703 0.2515 0.1895; 0.0045 0.1710 0.4452; 0.1917 0.4262 0.4448; 0.0055 0.9869 0.6971; 0.1926 0.2398 0.7028; 0.9996 0.1630 0.9447; 0.1648 0.4158 0.9435; 0.9775 0.4927 0.2020; 0.1967 0.7377 0.1727; 0.0063 0.6777 0.4368; 0.1961 0.9243 0.4463; 0.0026 0.4975 0.6873; 0.1984 0.7335 0.6942; 0.0250 0.6911 0.9557; 0.1972 0.9074 0.9524; 0.3387 0.9996 0.1584; 0.4924 0.2573 0.1547; 0.3360 0.1424 0.4383; 0.4690 0.4231 0.4347; 0.3378 0.0258 0.6751; 0.4728 0.2630 0.7051; 0.3528 0.1512 0.9294; 0.5015 0.3882 0.9274; 0.3348 0.5217 0.1818; 0.5007 0.7249 0.2038; 0.3322 0.6411 0.4094; 0.4741 0.9241 0.4445; 0.3593 0.5128 0.7234; 0.4756 0.7421 0.6957; 0.3199 0.6809 0.9264; 0.5006 0.9357 0.9554; 0.6600 0.0051 0.1686; 0.8291 0.2799 0.2004; 0.6545 0.1761 0.4339; 0.8311 0.4233 0.4192; 0.6597 0.0031 0.6907; 0.8305 0.2445 0.6905; 0.6450 0.1577 0.9573; 0.8344 0.4205 0.9392; 0.6847 0.5098 0.2069; 0.8040 0.7381 0.2006; 0.6610 0.6674 0.4194; 0.8280 0.9231 0.4401; 0.6382 0.4791 0.6924; 0.8282 0.7418 0.6934; 0.6588 0.6622 0.9411; 0.8012 0.9318 0.9526"}}, "run_times": ["one phase's search with PET-MAD, and its r²SCAN+rVV10 relaxations in our DFT code, 2 runs (96 atoms): 256 to 277 s each on 4 vCPUs (AMD EPYC).", "r²SCAN+rVV10 relaxations and responses to fields and strains, for 1 phase, in our DFT code (96 atoms): 98 s on one H200.", "the phases relaxed again in r²SCAN, in our DFT code, with steps from PET-MAD (96 atoms): 72 s on 4 vCPUs (AMD EPYC).", "r²SCAN relaxations and responses to fields and strains, for 1 phase, in our DFT code (96 atoms): 67 s on one H200.", "the phases relaxed again in PBEsol, in our DFT code, with steps from PET-MAD (96 atoms): 37 s on 4 vCPUs (AMD EPYC).", "PBEsol relaxations and responses to fields and strains, for 1 phase, in our DFT code (96 atoms): 56 s on one H100.", "the phases relaxed again in LDA, in our DFT code, with steps from PET-MAD (96 atoms): 59 s on 4 vCPUs (AMD EPYC).", "LDA relaxations and responses to fields and strains, for 1 phase, in our DFT code (96 atoms): 46 s on one H200.", "HSE06 relaxations and responses to fields and strains, for 1 phase, in our DFT code (96 atoms): 153 s on one H200."]}